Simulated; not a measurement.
{"formula": "Cu2O(SO4)", "space_group": "C2/m", "property": "relaxed structure and ground state", "method": {"name": "B3LYP", "program": "dft", "in_general": "The crystal is relaxed with density functional theory in a plane-wave PAW code, using B3LYP, a hybrid functional that was fitted to molecules, with a fifth of exact exchange, with spin. DFT starts from a learned potential's guess (PET-MAD or PET-OMat) where that lies near the starting structure, and from the starting structure too where the guess goes far. A few collinear magnetic orders are tried wherever a moment survives, and the relaxation keeps the starting symmetry unless such an order lowers it. All this is at 0 K, for perfectly ordered crystals, without zero-point energy, spin–orbit coupling, a Hubbard U or long-range dispersion forces. Here r²SCAN relaxes each crystal first and searches its magnetic orders. B3LYP then relaxes it again on a coarser k-mesh, and its energy is corrected to the usual mesh by the change that r²SCAN shows between the two. In HSE06, where we tested it, that leaves an error of about 2 meV per atom in an insulator, and up to 20 in a metal. Where both functionals give a crystal no moments and a gap of over 0.15 eV, and r²SCAN shows that the coarser mesh displaces its structure, that is corrected in the same way."}, "caution": "Some of these results are doubtful; see the notes after them.", "structure": {"cell": {"a": 9.52, "b": 6.436, "c": 7.895, "beta": 123.84}, "sites": [["Cu", "4e", 0.25, 0.25, 0], ["Cu", "4i", 0.0757, 0, 0.2165], ["S", "4i", 0.3973, 0, 0.6846], ["O", "4i", 0.1503, 0, 0.0188], ["O", "4i", 0.2999, 0, 0.4605], ["O", "4i", 0.2912, 0, 0.7636], ["O", "8j", 0.0091, 0.3115, 0.7571]], "relaxed_in": "B3LYP", "starting_structure": "a measured one from the Crystallography Open Database", "before_relaxation": {"space_group": "C2/m", "cell": {"a": 9.37, "b": 6.319, "c": 7.639, "beta": 122.34}, "sites": [["Cu", "4e", 0.25, 0.25, 0], ["Cu", "4i", 0.0721, 0, 0.2182], ["S", "4i", 0.3976, 0, 0.6843], ["O", "4i", 0.1514, 0, 0.0217], ["O", "4i", 0.2947, 0, 0.4593], ["O", "4i", 0.2962, 0, 0.7768], ["O", "8j", 0.0084, 0.3094, 0.7502]]}}, "values": {"volume_Å3_per_atom": 12.56, "density_g_per_cm3": 3.95, "formation_energy_eV_per_atom": -1.076, "band_gap_eV": 3.37, "least_direct_gap_eV": 3.37, "magnetic_order": "antiferromagnetic", "net_spin_moment_μB_per_formula_unit": 0.0, "largest_atomic_spin_moment_μB": 0.72}, "measured": ["Measured at an unlisted temperature: a = 9.370 Å, b = 6.319 Å, c = 7.639 Å and β = 122.34° (Effenberger, Monatshefte für Chemie - Chemical Monthly, 1985; COD 9009694). The relaxed volume is 5.1% larger. In the measured cell, the relaxed fractional coordinates put every atom within 0.09 Å of its measured place."], "notes_on_the_results": {"notes": ["Relaxed Cu₂O(SO₄): space group C2/m, 16 atoms in the primitive cell, 12.56 Å³ per atom, 3.95 g/cm³", "Neighbours: Cu1 has 6 O (2 at 1.92, 2 at 2.05 and 2 at 2.65 Å). Cu2 has 5 O at 1.90 to 2.21 Å [distorted CuO₅ trigonal bipyramid]. S has 4 O (1 at 1.45, 1 at 1.47 and 2 at 1.50 Å). O1 has 4 Cu (1 at 1.90, 2 at 1.92 and 1 at 2.04 Å). O2 has 1 S at 1.47 Å and 1 Cu at 1.92 Å (S–O–Cu 144°). O3 has 1 S at 1.45 Å and 2 Cu at 2.65 Å. O4 has 1 S at 1.50 Å and 2 Cu at 2.05 and 2.21 Å. The shortest Cu–Cu distance is 2.88 Å.", "Formation energy: −1.076 eV per atom, from fcc Cu (space group Fm-3m), orthorhombic S₈ (space group Fddd) and O₂ molecules.", "Magnetism: antiferromagnetic, with no net moment. Spins are parallel out to 2.88 Å, and opposed in half of the Cu1–Cu2 pairs at 3.04 Å and in all of the Cu1–Cu1 pairs at 3.22 Å. The spins form (010) layers 1.6 Å apart, two up and two down. The moments within atomic spheres, whose radii are about 0.4 of each atom's shortest bond and so grow with it, are Cu1 ±0.72; Cu2 ±0.71; O1 ±0.17; O4 ±0.05 and ±0.02 μB. r²SCAN searched the magnetic orders from 15 collinear starts, and its best with opposed spins was then relaxed in B3LYP, as were parallel spins. In B3LYP it lies 4.5 meV per Cu below them. In r²SCAN itself, the best order with opposed spins lies 11.7 meV per Cu below parallel spins.", "This order shifts atoms by up to 0.01 Å, which is averaged out in the structure above.", "r²SCAN had relaxed the crystal to 11.91 Å³ per atom.", "Band gap (B3LYP): 3.37 eV, direct. That is in the zone of the magnetic cell, which is twice as large as the crystal's primitive cell and folds its bands. On this structure r²SCAN's gap is 1.07 eV, and its least direct gap is 1.10 eV."]}, "run_times": {"this_calculation": ["r²SCAN single point, 9 runs: from 12 s (16 atoms, 60 k-points, light settings) to 28 s (32 atoms, 18 k-points, spin-polarised) on 4 vCPUs, summing to 2.8 min.", "r²SCAN single point, 17 runs (spin-polarised): from 5 s (32 atoms, 36 k-points, light settings) to 36 s (32 atoms, 100 k-points) on 16 vCPUs, summing to 3.2 min.", "r²SCAN relaxation, 3 runs (spin-polarised): from 16 s (32 atoms, 24 k-points, 7 steps) to 20 s (16 atoms, 100 k-points, 8 steps) on 16 vCPUs, summing to 53 s.", "B3LYP single point, 2 runs (spin-polarised): 30 s (16 atoms, 36 k-points) and 55 s (32 atoms, 18 k-points) on 16 vCPUs (AMD EPYC).", "PBEsol+U single point, 4 runs (spin-polarised): from 9 s (16 atoms, 16 k-points) to 26 s (32 atoms, 8 k-points) on 4 vCPUs (Intel Xeon), summing to 66 s.", "PBEsol+U search for the lowest filling of the orbitals, 2 runs (spin-polarised, light settings): 44 s (32 atoms, 8 k-points) and 65 s (16 atoms, 16 k-points) on 4 vCPUs (Intel Xeon).", "B3LYP single point, 2 runs (spin-polarised): 2.1 min (16 atoms, 36 k-points) and 7.0 min (32 atoms, 18 k-points) on 16 vCPUs.", "B3LYP relaxation, 2 runs (spin-polarised): 1.8 min (16 atoms, 36 k-points, 8 steps) and 3.9 min (32 atoms, 18 k-points, 7 steps) on 16 vCPUs.", "r²SCAN single point with band energies, 3 runs (32 atoms, 100 k-points, spin-polarised): from 65 s (bands at 10 k-points) to 97 s (bands at 85 k-points) on 16 vCPUs, summing to 4.3 min.", "B3LYP single point with band energies (32 atoms, 24 k-points, bands at 2 k-points, spin-polarised): 77 s on 16 vCPUs (AMD EPYC).", "Together these used 7.2 vCPU-hours."]}}